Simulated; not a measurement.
{"formula": "BaPt2In2", "space_group": "C2/c", "property": "Bader charges", "method": {"name": "r²SCAN, with Bader's analysis of the density", "program": "our DFT code", "known_error": "In our tests on over 100 crystals, our DFT code's and VASP's mean charges of an element differed by 0.01 e in the median, and by about 0.3 e at most, in perchlorates, where our DFT code's match a calculation with all the electrons."}, "notes": ["A Bader charge is not an oxidation state: in a salt it's usually smaller, and in an alloy it also counts how the atoms share the space.", "Our own script averages the atoms' charges, and gives any maximum of the density on a bond between two like atoms of a non-metal or metalloid to those atoms.", "Electrons between the atoms, as in an electride, count as an atom's unless the density has a maximum there.", "The values leave out spin–orbit coupling."], "values": {"mean_charges_e": {"Ba": 1.33, "Pt": -1.1, "In": 0.43}, "mean_basin_volumes_Å3": {"Ba": 27.5, "Pt": 26.5, "In": 24.2}}, "structure": {"cell": {"a": 12.511, "b": 6.193, "c": 8.335, "beta": 127}, "sites": [["Ba", "4e", 0, 0.137, 0.25], ["Pt", "8f", 0.0784, 0.3683, 0.9643], ["In", "8f", 0.2004, 0.3619, 0.7818]], "relaxed_in": "r²SCAN", "starting_structure": "a guess, made by putting other elements into another crystal's structure, and relaxing or resizing it with learned potentials"}, "ground_state": {"method": "r²SCAN", "program": "our DFT code", "energy_above_hull_meV_per_atom": 9, "magnetic_order": "none"}, "notes_on_the_results": {"notes": ["The remaining notes are on the crystal's structure and ground state.", "Another structure of this formula, one from the Materials Project in space group I4/mmm, lies 7 meV per atom below the crystal."]}, "run_times": {"this_property": ["Our DFT code, r²SCAN single point with Bader charges (10 atoms, 320 k-points): 23 s on 16 vCPUs (Intel Xeon)."]}}